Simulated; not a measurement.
{"formula": "FrAgNpSe3", "space_group": "Cmcm", "property": "refractive index and optical absorption", "method": {"name": "r²SCAN+rVV10 by independent particles, moved to HSE06's gap, without excitons, local fields, phonons or spin–orbit coupling", "program": "dft", "known_error": "We have no test on magnets, and in our tests on 54 other crystals with direct gaps over 1.2 eV, it missed the refractive index measured below the gap by 3% on average."}, "notes": ["In a magnet one shift for all transitions is crude, and those within an ion's own shell, which colour many such crystals, are missing. With Np, spin–orbit coupling could lower the edge by anything from almost nothing to about 1.2 eV, and no value from this spectrum is corrected for that. If p, d or f levels of Np form a band edge, spin–orbit coupling mixes them, which can brighten a weak or forbidden transition, though not one that parity forbids. r²SCAN+rVV10 misplaces the f levels of Np, so the transitions from or to them are unreliable.", "Spin–orbit coupling, which is left out, splits a partly filled f shell, and may change the gap and this spectrum markedly.", "The onsets share the error of HSE06's gap. We have no test on such magnets, and in our tests on four magnetic dioxides of actinides HSE06 missed the measured gap by 0.3 eV on average.", "The remaining notes are on the crystal's structure and ground state.", "Nearly all the compounds of Fr from which the hull is built are copies of like elements' compounds, so a missing competing phase is likelier than usual.", "A partly filled 5f shell has several states in r²SCAN, and a calculation can end in one that is up to 0.1 eV per atom above the lowest, with another gap and another ranking of the magnetic orders.", "The ground state's moments on neptunium are the spins alone, without the orbital moments that spin–orbit coupling brings. The real moments on neptunium, and their order, may be quite different, or they may vanish.", "r²SCAN puts the filled 5f levels of neptunium too high and the empty ones too low, so the real gap may be much wider than r²SCAN's.", "With spin–orbit coupling a gap in r²SCAN+rVV10 is usually too narrow, so it needn't be nearer the real one than the gap without.", "r²SCAN+rVV10 can choose the wrong magnetic order, or give one to a crystal that really has none."], "caution": "The crystal's structure or ground state is in some doubt; see the notes after the results.", "structure": {"cell": {"a": 4.241, "b": 15.947, "c": 10.857}, "sites": [["Fr", "4c", 0, 0.255, 0.25], ["Ag", "4c", 0, 0.5418, 0.25], ["Np", "4a", 0, 0, 0], ["Se", "4c", 0, 0.9429, 0.25], ["Se", "8f", 0, 0.3821, 0.5389]], "relaxed_in": "r²SCAN+rVV10", "starting_structure": "a guess, made by putting other elements into another crystal's structure, with its cell estimated from like compounds, by learned potentials and a fit to DFT's volumes"}, "values": {"refractive_index_at_long_wavelengths": 2.51, "electronic_permittivity": 6.31, "refractive_index_at_589_nm": 3.15, "refractive_index_at_589_nm_by_polarisation": {"along a": 3.02, "along b": 2.52, "along c": 3.78}, "birefringence_at_long_wavelengths": 0.325, "birefringence_at_589_nm": 1.258, "abbe_number": null, "onset_of_direct_absorption_at_1_per_μm_eV": 2.02, "onset_above_band_gap_eV": 0.21, "onset_of_direct_absorption_at_10_per_μm_eV": 2.17, "direct_absorption_at_589_nm_per_μm": 3.7, "efficiency_of_an_ideal_solar_cell_0.5_μm_thick_by_direct_absorption_percent": 19.8}, "ground_state": {"method": "r²SCAN+rVV10", "program": "dft", "energy_above_hull_meV_per_atom": 0, "magnetic_order": "antiferromagnetic"}, "notes_on_the_results": {"notes": ["Every transition is moved up by 0.83 eV, which makes the least direct gap 1.86 eV, as in HSE06. The band gap in HSE06 is 1.81 eV, and without phonons nothing is absorbed between the two.", "The transition across r²SCAN+rVV10's least direct gap is forbidden or nearly so: its Kane energy 2|p|²/m is under 0.01 eV. The first transition at that point whose mean Kane energy is 1 eV or more lies 2.16 eV higher.", "The polarisations' onsets lie close together: their spread, from where one reaches 1 per μm to where all do, is 0.04 eV.", "Up to 9 eV, the mean ε₂, smoothed by 0.1 eV, has peaks of 3.4 at 2.3 eV, 6.4 at 4.6 eV, 6.9 at 5.9 eV and 5.5 at 7.4 eV.", "Light of 589 nm lies above the direct gap, so the index there is the real part of a complex one, which we haven't tested and which can change fast with the wavelength. The mean index doesn't rise from 656 nm to 486, where it is 2.84 and 2.58, so it has no Abbe number.", "Sunlight (AM1.5G) offers 19.5 mA/cm² above the band gap of 1.81 eV, of which a film 500 nm thick on a mirror, with no reflection at its front, absorbs 14.3 by direct transitions. With only the radiative loss of a perfect absorber with that gap, a film's efficiency would be 19.8%.", "The remaining notes are on the crystal's structure and ground state.", "The ground state's band edges weren't searched for again with spin–orbit coupling, so its gap with that may be too wide."]}, "run_times": {"this_property": ["HSE06 single point with band energies (24 atoms, 6 k-points, bands at 3 k-points, spin-polarised): 16 min on 32 vCPUs (Intel Xeon).", "PBEsol+U single point, with its SCF unconverged, 4 runs (24 atoms, 4 k-points, spin-polarised): 3.5 to 9.6 min each on 4 vCPUs (Intel Xeon), summing to 27 min.", "PBEsol+U single point, 2 runs (24 atoms, 4 k-points, spin-polarised): 4.4 to 5.8 min each on 16 vCPUs (Intel Xeon).", "PBEsol+U search for the lowest filling of the orbitals (24 atoms, 4 k-points, spin-polarised, light settings): 16 min on 4 vCPUs (Intel Xeon).", "HSE06 single point with band energies, with its SCF unconverged, 2 runs (24 atoms, 6 k-points, bands at 3 k-points, spin-polarised): 7.4 to 11 min each on 32 vCPUs (Intel Xeon).", "r²SCAN+rVV10 single point with independent-particle optics, 2 runs (24 atoms, 60 k-points, spin-polarised): 6.0 min (1 k-point for the optics, 86 empty bands) and 1.8 h (176 empty bands, k·p interpolation between the k-points) on 16 vCPUs (Intel Xeon).", "Together these used 55 vCPU-hours."]}}